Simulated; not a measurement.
{"material": "WC on H-terminated diamond(110)", "family": "contacts to diamond", "design": {"semiconductor": "diamond", "face": "(110)", "contact": "WC", "termination": "H"}, "name": "WC on H-terminated diamond(110)", "semiconductor": "diamond", "semiconductor_face": "(110)", "contact": "WC", "contact_structure": "WC type", "contact_space_group": "P-6m2", "spin": "none, so any magnetic order is left out", "terminating_element": "H", "segregated_element": null, "method": "Periodic cells of alternating semiconductor and contact, each with two interfaces and its own orientation of the contact, which takes the strain. The learned potential PET-MAD chose each cell's endings and arrangement. Our DFT code then relaxed all but the semiconductor's middle in r²SCAN (PAW, 480 eV). A barrier joins r²SCAN's Fermi level to the bulk's HSE06 band edges through the electrostatic potential in that middle, with spin–orbit coupling in the valence edge. It and the interface energy are means of the cell's two interfaces. The interface energy is against the bulk semiconductor and the strained contact, whose strain energy is the learned potential's, at the chemical potentials given, which are in the middle of any range that is left free, and against the pure element for any added atoms. That with no reservoir has each cell at the potentials that favour it least, of those that the two crystals allow. A relaxation has settled once its forces are under 0.12 eV/Å and the next step promises under 0.03 eV, or once they are under 0.35 eV/Å and two steps have gained under 0.03 eV.", "check_against_measurements": {"summary": "This method failed its comparison with measurements on such contacts. Against published hole barriers of 38 contacts on bare or terminated diamond, it was 0.62 eV off (root mean square), and 0.31 eV too high on average. The difference between two contacts or terminations was 0.66 eV off, which ties with the 0.67 eV of predicting none. Compounds and interface energies are unchecked. That comparison came before terminated faces were made to keep their order, and a rerun of most of those cases was no better. The calculated gap is 5.30 eV, against a measured 5.47 (as quoted by Baumann and Nemanich, Journal of Applied Physics 83, 2072, 1998). So these values are this method's, and aren't known to be a real contact's.", "properties": {}}, "notes": ["with one cell, the barrier is that of the arrangement found, and another search could give a different one", "every interface is clean and at 0 K; the search lets the outer 3 to 4 Å of each crystal mix, which for a reactive metal can take up most or all of the contact, as that may be only 11 Å thick", "the search is short and can miss the lowest arrangement, and the barriers have no image lowering or band bending", "the k-mesh is shifted to leave out the zone's centre, so states at a band's very edge aren't sampled; a negative barrier means that the Fermi level lies in the band, and its size is rough", "VASP supplied the band edges' small steps from the k-mesh to the true extrema, and the spin–orbit shift", "each face has one terminating atom for each of its outer atoms, and the search favoured arrangements that keep that layer on it under the contact"], "caution": "Some of these results are doubtful; see the notes after them.", "electron_barrier_eV": 4.85, "hole_barrier_eV": 0.45, "hse06_band_gap_eV": 5.3, "interface_energy_J_per_m2": 3.08, "interface_energy_with_no_reservoir_J_per_m2": 3.08, "values_are": "means over the cells", "cells_without_a_result": 0, "barrier_standard_error_eV": 0.14, "barrier_standard_error_is": "from the 0.14 eV by which such a contact's cells usually scatter", "chemical_potentials_against_the_elements_eV": {"C": 0.0, "W": -0.47}, "cells": [{"contact_face": "(0001)", "contact_strains_percent": [-0.2, -2.2], "area_angstrom2": 35.9, "formula": "C140H16W25", "electron_barrier_eV": 4.85, "hole_barrier_eV": 0.45, "interface_energy_J_per_m2": 3.08, "rough_electron_barriers_at_the_semiconductors_upper_and_lower_faces_from_the_field_in_its_middle_eV": [4.92, 4.78], "k_mesh": [6, 4, 1], "largest_force_eV_per_angstrom": 0.302, "relaxation_settled": true, "thickest_mixed_layer_angstrom": 0.0, "contact_atoms": 45, "contact_atoms_over_3.6_angstrom_from_the_semiconductors": 45, "structure_from_the_learned_potential": {"lattice_angstrom": [[-5.035, 0.0, 0.0], [-2.518, -7.121, 0.0], [0.852, -2.98, 38.087]], "species": ["W", "W", "W", "W", "W", "C", "C", "C", "C", "C", "W", "W", "W", "W", "W", "H", "H", "H", "H", "H", "H", "H", "H", "C", "C", "C", "C", "C", "C", "C", "C", "C", "C", "C", "C", "C", "C", "C", "C", "C", "C", "C", "C", "C", "C", "C", "C", "C", "C", "C", "C", "C", "C", "C", "C", "C", "C", "C", "C", "C", "C", "C", "C", "C", "C", "C", "C", "C", "C", "C", "C", "C", "C", "C", "C", "C", "C", "C", "C", "C", "C", "C", "C", "C", "C", "C", "C", "C", "C", "C", "C", "C", "C", "C", "C", "C", "C", "C", "C", "C", "C", "C", "C", "C", "C", "C", "C", "C", "C", "C", "C", "C", "C", "C", "C", "C", "C", "C", "C", "C", "C", "C", "C", "C", "C", "C", "C", "C", "C", "C", "C", "C", "C", "C", "C", "C", "C", "C", "C", "C", "C", "C", "C", "H", "H", "H", "H", "H", "H", "H", "H", "W", "W", "W", "W", "W", "C", "C", "C", "C", "C", "W", "W", "W", "W", "W", "C", "C", "C", "C", "C", "W", "W", "W", "W", "W", "C", "C", "C", "C", "C"], "cartesian_positions_angstrom": [[-3.96, -4.709, -16.787], [-1.442, -3.285, -16.787], [-1.442, -0.436, -16.786], [-3.96, -1.861, -16.786], [-6.478, -6.133, -16.786], [-4.806, -3.286, -15.363], [-4.806, -6.134, -15.363], [-2.288, -1.862, -15.363], [-2.288, -4.71, -15.363], [-4.805, -0.438, -15.362], [-3.955, -4.713, -13.967], [-3.954, -1.866, -13.966], [-1.437, -3.287, -13.967], [-1.437, -0.438, -13.967], [-6.472, -6.136, -13.966], [-2.515, -3.878, -10.332], [-6.288, -5.913, -10.329], [-2.513, -0.315, -10.329], [-5.034, -3.873, -10.325], [-3.78, -5.916, -10.318], [-3.774, -2.343, -10.323], [-1.261, -2.362, -10.335], [-5.043, -0.311, -10.324], [-2.519, -4.464, -9.411], [-2.516, -0.907, -9.412], [-5.037, -4.463, -9.407], [-6.294, -5.319, -9.411], [-3.779, -5.317, -9.405], [-3.776, -1.756, -9.402], [-1.26, -1.767, -9.418], [-5.038, -0.905, -9.409], [-2.517, -3.558, -8.18], [-6.296, -6.226, -8.178], [-5.032, -3.557, -8.177], [-5.041, -7.116, -8.184], [-3.775, -2.671, -8.174], [-3.781, -6.233, -8.179], [-1.256, -2.673, -8.183], [-2.518, -7.113, -8.183], [-5.037, -4.448, -6.919], [-5.038, -0.884, -6.924], [-3.776, -1.771, -6.919], [-6.296, -5.338, -6.916], [-2.523, -4.449, -6.921], [-3.78, -5.343, -6.918], [-2.514, -0.886, -6.923], [-1.258, -1.78, -6.924], [-6.294, -6.23, -5.662], [-7.55, -7.122, -5.662], [-5.04, -3.556, -5.662], [-3.774, -6.236, -5.664], [-3.78, -2.668, -5.667], [-1.263, -2.667, -5.665], [-5.036, -7.12, -5.664], [-2.521, -3.557, -5.664], [-2.52, -0.892, -4.407], [-6.294, -5.342, -4.404], [-3.777, -5.345, -4.407], [-5.034, -4.45, -4.406], [-5.036, -0.893, -4.406], [-1.26, -1.782, -4.404], [-3.778, -1.783, -4.406], [-2.519, -4.449, -4.406], [-5.036, -3.561, -3.147], [-6.294, -6.231, -3.147], [-2.518, -3.561, -3.147], [-3.777, -6.231, -3.147], [-2.518, 0.0, -3.147], [-3.777, -2.67, -3.147], [0.0, 0.0, -3.147], [-1.259, -2.67, -3.147], [-3.777, -1.78, -1.888], [-5.036, -4.451, -1.888], [-1.259, -1.78, -1.888], [-2.518, -4.451, -1.888], [-3.777, -5.341, -1.888], [-2.518, -0.89, -1.888], [-6.294, -5.341, -1.888], [-5.036, -0.89, -1.888], [-2.518, 0.0, -0.629], [-3.777, -2.67, -0.629], [0.0, 0.0, -0.629], [-1.259, -2.67, -0.629], [-2.518, -3.561, -0.629], [-3.777, -6.231, -0.629], [-5.036, -3.561, -0.629], [-6.294, -6.231, -0.629], [-3.777, -5.341, 0.629], [-2.518, -0.89, 0.629], [-6.294, -5.341, 0.629], [-5.036, -0.89, 0.629], [-1.259, -1.78, 0.629], [-2.518, -4.451, 0.629], [-3.777, -1.78, 0.629], [-5.036, -4.451, 0.629], [-2.518, -3.561, 1.888], [-3.777, -6.231, 1.888], [-5.036, -3.561, 1.888], [-6.294, -6.231, 1.888], [0.0, 0.0, 1.888], [-1.259, -2.67, 1.888], [-2.518, 0.0, 1.888], [-3.777, -2.67, 1.888], [-1.259, -1.78, 3.147], [-2.518, -4.451, 3.147], [-3.777, -1.78, 3.147], [-5.036, -4.451, 3.147], [-6.294, -5.341, 3.147], [-5.036, -0.89, 3.147], [-3.777, -5.341, 3.147], [-2.518, -0.89, 3.147], [-3.773, -2.673, 4.402], [-1.254, -2.672, 4.401], [-6.294, -6.232, 4.404], [-5.034, -7.12, 4.404], [-3.775, -6.232, 4.403], [-2.514, -3.559, 4.405], [-5.032, -3.56, 4.404], [-7.552, -7.123, 4.407], [-3.773, -1.787, 5.663], [-6.293, -5.345, 5.664], [-3.776, -5.345, 5.663], [-1.256, -1.784, 5.66], [-5.034, -4.449, 5.664], [-2.515, -0.891, 5.661], [-5.031, -0.892, 5.666], [-2.516, -4.45, 5.663], [-5.036, -3.558, 6.925], [-7.548, -7.118, 6.924], [-3.773, -6.237, 6.923], [-5.031, -7.122, 6.924], [-2.515, -3.56, 6.924], [-6.288, -6.238, 6.922], [-3.774, -2.677, 6.924], [-1.259, -2.673, 6.922], [-2.517, -4.473, 8.15], [-3.775, -5.327, 8.152], [-1.258, -1.762, 8.15], [-6.29, -5.324, 8.147], [-5.033, -0.91, 8.152], [-3.774, -1.764, 8.152], [-5.03, -4.472, 8.153], [-2.517, -0.911, 8.151], [-1.262, -2.354, 9.068], [-2.517, -3.878, 9.066], [-3.777, -5.923, 9.066], [-6.282, -5.919, 9.063], [-5.026, -3.879, 9.07], [-5.032, -0.316, 9.069], [-2.515, -0.31, 9.062], [-3.773, -2.357, 9.069], [-5.622, -3.418, 12.73], [-5.624, -6.266, 12.73], [-3.106, -4.842, 12.731], [-0.586, -0.568, 12.731], [-3.106, -1.995, 12.732], [-1.437, -1.994, 14.126], [-3.955, -6.267, 14.126], [-6.472, -4.842, 14.126], [-3.955, -3.418, 14.127], [-3.954, -0.57, 14.127], [-5.627, -3.418, 15.55], [-0.591, -0.569, 15.55], [-5.626, -6.266, 15.55], [-3.109, -4.842, 15.55], [-3.109, -1.994, 15.55], [-6.47, -4.842, 16.99], [-3.952, -3.417, 16.991], [-1.434, -1.993, 16.99], [-3.952, -0.569, 16.99], [-3.952, -6.266, 16.99], [-5.625, -6.266, 18.426], [-3.107, -4.841, 18.426], [-5.625, -3.417, 18.426], [-3.107, -1.993, 18.426], [-0.589, -0.569, 18.426], [-6.469, -4.841, 19.861], [-3.951, -3.416, 19.862], [-1.433, -1.992, 19.861], [-3.951, -0.568, 19.861], [-3.951, -6.265, 19.861]]}, "structure_relaxed_in_r2scan": {"lattice_angstrom": [[-5.035, 0.0, 0.0], [-2.518, -7.121, 0.0], [0.846, -2.979, 37.826]], "species": ["W", "W", "W", "W", "W", "C", "C", "C", "C", "C", "W", "W", "W", "W", "W", "H", "H", "H", "H", "H", "H", "H", "H", "C", "C", "C", "C", "C", "C", "C", "C", "C", "C", "C", "C", "C", "C", "C", "C", "C", "C", "C", "C", "C", "C", "C", "C", "C", "C", "C", "C", "C", "C", "C", "C", "C", "C", "C", "C", "C", "C", "C", "C", "C", "C", "C", "C", "C", "C", "C", "C", "C", "C", "C", "C", "C", "C", "C", "C", "C", "C", "C", "C", "C", "C", "C", "C", "C", "C", "C", "C", "C", "C", "C", "C", "C", "C", "C", "C", "C", "C", "C", "C", "C", "C", "C", "C", "C", "C", "C", "C", "C", "C", "C", "C", "C", "C", "C", "C", "C", "C", "C", "C", "C", "C", "C", "C", "C", "C", "C", "C", "C", "C", "C", "C", "C", "C", "C", "C", "C", "C", "C", "C", "H", "H", "H", "H", "H", "H", "H", "H", "W", "W", "W", "W", "W", "C", "C", "C", "C", "C", "W", "W", "W", "W", "W", "C", "C", "C", "C", "C", "W", "W", "W", "W", "W", "C", "C", "C", "C", "C"], "cartesian_positions_angstrom": [[-3.952, -4.718, -16.657], [-1.434, -3.294, -16.657], [-1.434, -0.445, -16.657], [-3.952, -1.87, -16.657], [-6.47, -6.142, -16.657], [-4.799, -3.289, -15.21], [-4.799, -6.138, -15.211], [-2.281, -1.865, -15.211], [-2.281, -4.713, -15.211], [-4.799, -0.441, -15.211], [-3.95, -4.718, -13.848], [-3.95, -1.869, -13.847], [-1.432, -3.293, -13.848], [-1.432, -0.445, -13.848], [-6.468, -6.142, -13.848], [-2.518, -3.869, -10.338], [-6.293, -5.902, -10.335], [-2.519, -0.322, -10.33], [-5.032, -3.871, -10.337], [-3.774, -5.904, -10.337], [-3.779, -2.358, -10.342], [-1.26, -2.356, -10.344], [-5.036, -0.324, -10.333], [-2.518, -4.462, -9.421], [-2.519, -0.915, -9.412], [-5.034, -4.462, -9.419], [-6.293, -5.315, -9.414], [-3.776, -5.317, -9.416], [-3.778, -1.768, -9.423], [-1.259, -1.768, -9.424], [-5.037, -0.912, -9.414], [-2.516, -3.555, -8.186], [-6.295, -6.232, -8.186], [-5.035, -3.553, -8.186], [-5.036, -7.116, -8.187], [-3.776, -2.672, -8.186], [-3.778, -6.232, -8.187], [-1.259, -2.67, -8.187], [-2.518, -7.116, -8.187], [-5.038, -4.445, -6.924], [-5.034, -0.887, -6.926], [-3.774, -1.78, -6.924], [-6.296, -5.336, -6.928], [-2.522, -4.446, -6.924], [-3.779, -5.338, -6.927], [-2.517, -0.888, -6.925], [-1.256, -1.779, -6.924], [-6.295, -6.225, -5.668], [-7.551, -7.118, -5.667], [-5.036, -3.556, -5.665], [-3.777, -6.226, -5.667], [-3.778, -2.668, -5.664], [-1.262, -2.666, -5.664], [-5.035, -7.117, -5.667], [-2.518, -3.557, -5.665], [-2.521, -0.886, -4.409], [-6.292, -5.339, -4.406], [-3.774, -5.339, -4.406], [-5.035, -4.448, -4.407], [-5.038, -0.886, -4.408], [-1.259, -1.776, -4.404], [-3.777, -1.777, -4.406], [-2.518, -4.448, -4.407], [-5.036, -3.561, -3.147], [-6.294, -6.231, -3.147], [-2.518, -3.561, -3.147], [-3.777, -6.231, -3.147], [-2.518, 0.0, -3.147], [-3.777, -2.67, -3.147], [0.0, 0.0, -3.147], [-1.259, -2.67, -3.147], [-3.777, -1.78, -1.888], [-5.036, -4.451, -1.888], [-1.259, -1.78, -1.888], [-2.518, -4.451, -1.888], [-3.777, -5.341, -1.888], [-2.518, -0.89, -1.888], [-6.294, -5.341, -1.888], [-5.036, -0.89, -1.888], [-2.518, 0.0, -0.629], [-3.777, -2.67, -0.629], [0.0, 0.0, -0.629], [-1.259, -2.67, -0.629], [-2.518, -3.561, -0.629], [-3.777, -6.231, -0.629], [-5.036, -3.561, -0.629], [-6.294, -6.231, -0.629], [-3.777, -5.341, 0.629], [-2.518, -0.89, 0.629], [-6.294, -5.341, 0.629], [-5.036, -0.89, 0.629], [-1.259, -1.78, 0.629], [-2.518, -4.451, 0.629], [-3.777, -1.78, 0.629], [-5.036, -4.451, 0.629], [-2.518, -3.561, 1.888], [-3.777, -6.231, 1.888], [-5.036, -3.561, 1.888], [-6.294, -6.231, 1.888], [0.0, 0.0, 1.888], [-1.259, -2.67, 1.888], [-2.518, 0.0, 1.888], [-3.777, -2.67, 1.888], [-1.259, -1.78, 3.147], [-2.518, -4.451, 3.147], [-3.777, -1.78, 3.147], [-5.036, -4.451, 3.147], [-6.294, -5.341, 3.147], [-5.036, -0.89, 3.147], [-3.777, -5.341, 3.147], [-2.518, -0.89, 3.147], [-3.777, -2.67, 4.406], [-1.259, -2.671, 4.406], [-6.296, -6.232, 4.406], [-5.033, -7.12, 4.406], [-3.776, -6.23, 4.408], [-2.516, -3.56, 4.407], [-5.033, -3.562, 4.408], [-7.552, -7.123, 4.409], [-3.775, -1.781, 5.666], [-6.294, -5.343, 5.667], [-3.777, -5.342, 5.668], [-1.257, -1.782, 5.665], [-5.038, -4.45, 5.667], [-2.517, -0.888, 5.665], [-5.036, -0.89, 5.668], [-2.519, -4.451, 5.665], [-5.035, -3.557, 6.928], [-7.551, -7.119, 6.931], [-3.776, -6.236, 6.928], [-5.034, -7.12, 6.93], [-2.518, -3.557, 6.926], [-6.293, -6.236, 6.929], [-3.778, -2.674, 6.928], [-1.259, -2.673, 6.927], [-2.519, -4.468, 8.158], [-3.776, -5.324, 8.16], [-1.258, -1.763, 8.159], [-6.294, -5.322, 8.159], [-5.036, -0.908, 8.163], [-3.778, -1.763, 8.161], [-5.035, -4.468, 8.16], [-2.518, -0.91, 8.162], [-1.259, -2.353, 9.078], [-2.517, -3.879, 9.077], [-3.776, -5.916, 9.077], [-6.295, -5.914, 9.077], [-5.033, -3.879, 9.079], [-5.035, -0.316, 9.081], [-2.515, -0.317, 9.078], [-3.778, -2.352, 9.08], [-5.621, -3.424, 12.664], [-5.621, -6.272, 12.664], [-3.103, -4.848, 12.664], [-0.585, -0.576, 12.664], [-3.103, -2.0, 12.664], [-1.435, -1.995, 14.027], [-3.952, -6.268, 14.027], [-6.47, -4.844, 14.027], [-3.952, -3.42, 14.027], [-3.952, -0.571, 14.027], [-5.623, -3.424, 15.474], [-0.588, -0.576, 15.474], [-5.623, -6.273, 15.474], [-3.106, -4.848, 15.474], [-3.106, -2.0, 15.474], [-6.467, -4.848, 16.893], [-3.95, -3.424, 16.893], [-1.432, -1.999, 16.893], [-3.95, -0.575, 16.893], [-3.95, -6.272, 16.893], [-5.624, -6.273, 18.322], [-3.106, -4.849, 18.322], [-5.624, -3.425, 18.322], [-3.106, -2.001, 18.322], [-0.588, -0.576, 18.322], [-6.467, -4.848, 19.75], [-3.95, -3.424, 19.75], [-1.432, -1.999, 19.75], [-3.95, -0.575, 19.75], [-3.95, -6.272, 19.75]]}}], "notes_on_the_results": {"notes": ["at hole barriers under 0.59 eV the Fermi level is inside r²SCAN's own valence band, whose holes may hold the barrier up"]}, "run_times": ["structure search with the learned potential PET-MAD (181 atoms): 1,267 s on 16 vCPUs (AMD EPYC).", "r²SCAN relaxation in our DFT code (181 atoms): 422 s on 16 vCPUs (Intel Xeon).", "r²SCAN single point in our DFT code (181 atoms): 291 s on 16 vCPUs (AMD EPYC)."]}